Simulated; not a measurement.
{"guest": "F", "face": "Al₃Ti(110)", "about": "F on the face and between the atoms under it. That bears on whether it gathers at the face of a growing film of Al3Ti, or is buried in it. The face was cut from the crystal with a = 3.83, c = 8.61 Å, with Al outermost.", "coverage": "1 F atom in the cell, or 1.4 on each nm²", "method": "Plane-wave PAW DFT in VASP 6.6.1, with its usual datasets at 450 eV. rev-vdW-DF2 made the structures, from the proposals of the learned potential PET-MAD. RPBE, BEEF-vdW and r²SCAN+rVV10 are single points on those, with all lengths scaled to each one's own lattice. The face is an ideal one, in a small cell with no other defect, and energies are electronic unless they say otherwise. The slab is Al42Ti12, 10.8 Å thick with its lowest 18 atoms held, in a cell of 0.70 nm² by 24.3 Å. Its k-mesh is 3×3 for structures and 4×4 shifted for energies, which are extrapolated from a Gaussian smearing of 0.2 eV, and have a dipole correction. The slab's runs have no spin, and each state was tested for a magnet from one start in rev-vdW-DF2. Against rev-vdW-DF2's, lengths are +1.0% in RPBE, +0.1% in BEEF-vdW, -0.4% in r²SCAN+rVV10. A depth is measured from the surface that a ball of radius 4 Å traces as it rolls over the film's nuclei. An atom is on the face where that is negative, shallow down to 2.15 Å, and deep from there to 5 Å.", "search": "PET-MAD relaxed 189 starts of the atom, on the face and under it, and found 9 minima that leave the other atoms on their sites. DFT relaxed the lowest few of each zone, and also started in up to three shallow holes where PET-MAD has no minimum. A zone's state is the lowest that ended there. Any structure in which whole planes of the film had slid was set aside, even if lower, since these values are for the unfaulted film. PET-MAD then tried 5 bands between near minima, and 48 pushes of the atom. A top is the highest saddle that DFT converged on the lowest route that was found between two states, and was followed down on both sides. A route may begin at any site on the face whose depth is less than −0.8 Å, since moves along the face are taken to be easier. A lower state or route may exist, and a hop this near the face needn't have the bulk's barrier. Last, as a test, each buried state with a film atom over 0.6 Å off its clean site was shaken at random, by about 0.08 Å an atom, and relaxed again. One such shake can miss an unstable state.", "known_errors": ["Our check against measurements, mostly quoted ones, had only lone atoms in pure metals, with no halogen and only two on a lattice site. It added the interstitials' zero-point energies. For the deepest H's energy against the enthalpy of solution in the bulk, in 14 cases (H), rev-vdW-DF2 was off by a mean 0.11 eV (24% of their mean size), and by 21% in the changes between them, which met our mark. The first figure is 42% in RPBE, 52% in BEEF-vdW and 23% in r²SCAN+rVV10. For the face's state against the deepest, beside the enthalpy of segregation, in 15 cases (C, S, Si and H), rev-vdW-DF2 was off by a mean 0.29 eV (23% of their mean size), and by 56% in the changes between them, which missed our mark. The first figure is 25% in RPBE, 25% in BEEF-vdW and 30% in r²SCAN+rVV10. Those on a lattice site were off by 0.70 eV (50%) and 0.75 eV (79%), against measurements that we had marked beforehand as weak.", "For the barriers against measured ones, most of which are of diffusion in the bulk and were set beside the inner hop's, in 15 cases (C, H, N and O), rev-vdW-DF2 was off by a mean 0.24 eV (18% of their mean size), and by 34% in the changes between them, which missed our mark. The first figure is 17% in RPBE, 19% in BEEF-vdW and 19% in r²SCAN+rVV10.", "In random samples, the differences between a case's states and tops moved by a mean 0.01 eV (1% of their mean size) and at most 0.10 eV, in 174 cases, with two more k-points each way in rev-vdW-DF2. Lone atoms' formation energies then moved by a mean 0.01 eV (1% of their mean size) and at most 0.14 eV, in 171 cases. The Bader charges' grid wasn't tested.", "Our DFT code, a second code with its own datasets, differed on the energies between states and tops by a mean 0.02 eV (1% of their mean size) and at most 0.14 eV, in 122 cases, and in r²SCAN+rVV10 by a mean 0.02 eV (1% of their mean size) and at most 0.15 eV, in 122 cases. It didn't repeat the formation energies.", "On lattice sites, a larger slab moved those differences in rev-vdW-DF2 by a mean 0.11 eV (13% of their mean size) and at most 0.53 eV, in 18 cases, and the formation energies by a mean 0.09 eV (5% of their mean size) and at most 0.59 eV, in 20 cases.", "Between the atoms, a larger slab moved those differences in rev-vdW-DF2 by a mean 0.08 eV (4% of their mean size) and at most 0.37 eV, in 9 cases, and the formation energies by a mean 0.05 eV (4% of their mean size) and at most 0.20 eV, in 9 cases.", "With three times the starts, on the same potential, 1 of 119 states and 1 of 15 tops were new or over 0.05 eV lower."], "states": {"on the face": {"formation_energy_eV": {"from": "HF less ½ H2, in the gas", "rev-vdW-DF2": -1.52, "RPBE": -1.26, "BEEF-vdW": -1.52, "r²SCAN+rVV10": -1.61, "range": "0.35 eV, 24% of their mean size", "signs": "agree"}, "in_rev-vdW-DF2": {"depth_Å": -1.51, "height_over_the_clean_face's_outermost_atoms_Å": 1.3, "nearest_neighbours_Å": {"Al": [1.9, 1.9]}, "bader_charge_e": -0.97, "largest_move_of_a_film_atom_Å": 0.09, "strain_energy_of_the_film_without_its_guests_on_the_structures_mesh_eV": 0.09, "wavenumbers_cm-1": "74 233 341", "it_and_its_neighbours_Å": "F 0.00 0.00 1.30; Al 1.24 0.67 0.03; Al -1.25 -0.64 0.03"}}, "shallow": {"formation_energy_eV": {"from": "HF less ½ H2, in the gas", "rev-vdW-DF2": 0.38, "RPBE": 0.9, "BEEF-vdW": 0.61, "r²SCAN+rVV10": 0.48, "range": "0.52 eV, 88% of their mean size", "signs": "agree"}, "energy_over_that_on_the_face_eV": {"rev-vdW-DF2": 1.9, "RPBE": 2.15, "BEEF-vdW": 2.13, "r²SCAN+rVV10": 2.09, "range": "0.25 eV, 12% of their mean size", "signs": "agree"}, "in_rev-vdW-DF2": {"depth_Å": 1.44, "height_over_the_clean_face's_outermost_atoms_Å": -1.88, "nearest_neighbours_Å": {"Al": [1.87], "Ti": [2.14]}, "bader_charge_e": -0.97, "largest_move_of_a_film_atom_Å": 1.06, "strain_energy_of_the_film_without_its_guests_on_the_structures_mesh_eV": 0.82, "wavenumbers_cm-1": "152 163 373", "it_and_its_neighbours_Å": "F 0.00 0.00 -1.88; Al -0.35 -0.19 -0.05; Ti -0.25 -0.14 -4.01"}}, "deep": {"formation_energy_eV": {"from": "HF less ½ H2, in the gas", "rev-vdW-DF2": 0.66, "RPBE": 1.18, "BEEF-vdW": 0.93, "r²SCAN+rVV10": 0.78, "range": "0.52 eV, 59% of their mean size", "signs": "agree"}, "energy_over_that_on_the_face_eV": {"rev-vdW-DF2": 2.18, "RPBE": 2.43, "BEEF-vdW": 2.45, "r²SCAN+rVV10": 2.39, "range": "0.27 eV, 11% of their mean size", "signs": "agree"}, "in_rev-vdW-DF2": {"depth_Å": 2.47, "height_over_the_clean_face's_outermost_atoms_Å": -3.02, "nearest_neighbours_Å": {"Al": [1.87, 1.87], "Ti": [2.03]}, "bader_charge_e": -1.05, "largest_move_of_a_film_atom_Å": 0.39, "strain_energy_of_the_film_without_its_guests_on_the_structures_mesh_eV": 1.01, "wavenumbers_cm-1": "125 360 397", "it_and_its_neighbours_Å": "F 0.00 0.00 -3.02; Al 1.78 0.12 -2.45; Al -1.10 -1.41 -2.45; Ti -0.80 1.51 -4.11"}}}, "barriers": {"rates": "By transition-state theory for one atom, at kT/h over the highest in free energy of the top and the two states, with no tunnelling or count of equivalent paths. Only that atom vibrates, harmonically and as in rev-vdW-DF2, with modes under 50 cm⁻¹ raised to that. At a top it has the two modes across its own motion.", "°C": [200, 300, 400], "from the face to the shallow state": {"route": "One of PET-MAD's proposed saddles became, in DFT, a single hop between the buried state and the face.", "inward": {"barrier_eV": {"rev-vdW-DF2": 2.3, "RPBE": 2.51, "BEEF-vdW": 2.53, "r²SCAN+rVV10": 2.55, "range": "0.25 eV, 10% of their mean size"}, "rev-vdW-DF2_zero_point_change_to_the_top_eV": -0.01, "rev-vdW-DF2_prefactor_at_300_°C_per_s": "3.1e+12", "log10_rate_constant_per_s": {"rev-vdW-DF2": [-11.9, -7.6, -4.6], "RPBE": [-14.2, -9.6, -6.3], "BEEF-vdW": [-14.4, -9.7, -6.4], "r²SCAN+rVV10": [-14.6, -9.9, -6.5], "range": [2.7, 2.3, 1.9]}}, "outward": {"barrier_eV": {"rev-vdW-DF2": 0.39, "RPBE": 0.36, "BEEF-vdW": 0.4, "r²SCAN+rVV10": 0.46, "range": "0.10 eV, 25% of their mean size"}, "rev-vdW-DF2_zero_point_change_to_the_top_eV": -0.01, "rev-vdW-DF2_prefactor_at_300_°C_per_s": "4.7e+12", "log10_rate_constant_per_s": {"rev-vdW-DF2": [8.5, 9.3, 9.8], "RPBE": [8.9, 9.6, 10.0], "BEEF-vdW": [8.5, 9.2, 9.7], "r²SCAN+rVV10": [7.8, 8.7, 9.3], "range": [1.1, 0.9, 0.7]}}, "top_in_rev-vdW-DF2": {"depth_Å": 0.5, "height_over_the_clean_face's_outermost_atoms_Å": -0.88, "nearest_neighbours_Å": {"Al": [1.84], "Ti": [1.98]}, "bader_charge_e": -0.94, "largest_move_of_a_film_atom_Å": 1.72, "strain_energy_of_the_film_without_its_guests_on_the_structures_mesh_eV": 1.98, "wavenumbers_cm-1": "111 451", "it_and_its_neighbours_Å": "F 0.00 0.00 -0.88; Al 0.99 0.53 0.57; Ti -1.71 -0.90 -1.32"}, "minima_on_its_two_sides_in_rev-vdW-DF2": {"outer": {"is": "on the face", "depth_Å": -1.51, "eV_against_the_top_on_the_structures_mesh": -2.32}, "inner": {"is": "shallow", "depth_Å": 1.44, "eV_against_the_top_on_the_structures_mesh": -0.39}}}, "from the shallow state to the deep state": {"route": "PET-MAD's route has 1 saddle. DFT tried the tops of 3 routes.", "inward": {"barrier_eV": {"rev-vdW-DF2": 0.3, "RPBE": 0.29, "BEEF-vdW": 0.33, "r²SCAN+rVV10": 0.35, "range": "0.06 eV, 19% of their mean size"}, "rev-vdW-DF2_zero_point_change_to_the_top_eV": -0.01, "rev-vdW-DF2_prefactor_at_300_°C_per_s": "3.1e+12", "log10_rate_constant_per_s": {"rev-vdW-DF2": [9.3, 9.9, 10.3], "RPBE": [9.5, 10.0, 10.4], "BEEF-vdW": [9.1, 9.7, 10.1], "r²SCAN+rVV10": [8.8, 9.5, 9.9], "range": [0.7, 0.5, 0.5]}}, "outward": {"barrier_eV": {"rev-vdW-DF2": 0.02, "RPBE": 0.01, "BEEF-vdW": 0.0, "r²SCAN+rVV10": 0.05, "range": "0.05 eV, of values near zero"}, "rev-vdW-DF2_zero_point_change_to_the_top_eV": -0.02, "rev-vdW-DF2_prefactor_at_300_°C_per_s": "4.9e+12", "log10_rate_constant_per_s": {"rev-vdW-DF2": [12.6, 12.7, 12.7], "RPBE": [12.8, 12.8, 12.8], "BEEF-vdW": [12.9, 12.9, 12.9], "r²SCAN+rVV10": [12.3, 12.4, 12.5], "range": [0.6, 0.5, 0.4]}}, "top_in_rev-vdW-DF2": {"depth_Å": 2.02, "height_over_the_clean_face's_outermost_atoms_Å": -2.4, "nearest_neighbours_Å": {"Al": [1.99, 1.99, 2.29], "Ti": [2.05]}, "bader_charge_e": -1.05, "largest_move_of_a_film_atom_Å": 0.78, "strain_energy_of_the_film_without_its_guests_on_the_structures_mesh_eV": 0.81, "wavenumbers_cm-1": "217 355", "it_and_its_neighbours_Å": "F 0.00 0.00 -2.40; Al 0.73 1.84 -2.55; Al -1.93 0.43 -2.55; Ti 0.48 -0.91 -4.17; Al 0.45 -0.85 -0.33"}, "minima_on_its_two_sides_in_rev-vdW-DF2": {"outer": {"is": "shallow", "depth_Å": 1.45, "eV_against_the_top_on_the_structures_mesh": -0.3}, "inner": {"is": "deep", "depth_Å": 2.27, "eV_against_the_top_on_the_structures_mesh": -0.03}}}}, "doubts": ["Some of these results are doubtful; see the notes after them."], "notes_on_the_results": {"doubts": ["The top before the shallow state may be too high, as another route couldn't be settled in DFT. The search hadn't ended after 170 DFT calculations."]}, "run_times": ["rev-vdW-DF2 single points on a crystal at several volumes in VASP (4 atoms): 546 s on 16 vCPUs (AMD EPYC).", "RPBE single points on a crystal at several volumes in VASP (4 atoms): 60 s on 16 vCPUs (AMD EPYC).", "BEEF-vdW single points on a crystal at several volumes in VASP (4 atoms): 553 s on 16 vCPUs (AMD EPYC).", "r²SCAN+rVV10 single points on a crystal at several volumes in VASP (4 atoms): 242 s on 16 vCPUs (AMD EPYC).", "a search with the learned potential PET-MAD, 5 runs (54 to 55 atoms): 23 to 428 s each on 16 vCPUs (AMD EPYC).", "rev-vdW-DF2 relaxation of a slab in VASP, with the learned potential PET-MAD choosing the steps, 13 runs (54 to 55 atoms): 329 to 3,583 s each on 16 vCPUs (AMD EPYC, Intel Xeon).", "rev-vdW-DF2 single point on a slab in VASP, with Bader's charges by critic2, 8 runs (54 to 55 atoms): 633 to 1,532 s each on 16 vCPUs (AMD EPYC, Intel Xeon).", "RPBE, BEEF-vdW and r²SCAN+rVV10 single points on a slab in VASP, 6 runs (54 to 55 atoms): 1,893 to 2,520 s each on 16 vCPUs (AMD EPYC, Intel Xeon).", "rev-vdW-DF2 test for spin in VASP (54 atoms): 953 s on 16 vCPUs (AMD EPYC).", "rev-vdW-DF2 test for spin, force constants of a guest, and single point without it in VASP, 7 runs (55 atoms): 1,504 to 7,993 s each on 16 vCPUs (AMD EPYC, Intel Xeon).", "rev-vdW-DF2 search for a saddle in VASP, with the learned potential PET-MAD choosing the steps, 4 runs (55 atoms): 764 to 1,780 s each on 16 vCPUs (AMD EPYC, Intel Xeon).", "rev-vdW-DF2 relaxations from a saddle's two sides in VASP, with the learned potential PET-MAD choosing the steps, 2 runs (55 atoms): 1,657 to 3,405 s each on 16 vCPUs (AMD EPYC).", "rev-vdW-DF2 band between two minima in VASP, with the learned potential PET-MAD choosing the steps (55 atoms): 15,400 s on 32 vCPUs (Intel Xeon).", "rev-vdW-DF2 relaxation of a molecule, and its single points in four functionals, in VASP, 2 runs (2 atoms): 132 to 278 s each on 16 vCPUs (AMD EPYC, Intel Xeon)."]}